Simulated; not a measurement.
{"formula": "TiOsP", "space_group": "P-62m", "property": "phonon-limited electrical resistivity", "method": {"name": "An attempt at harmonic phonons and their coupling to the electrons by linear response in r²SCAN, without spin–orbit coupling, and then at the Boltzmann equation, whose result our own script scales to the converged plasma energy", "program": "dft", "known_error": "In our tests, several metals that have been made had an imaginary phonon in PBEsol, and of the 48 that didn't, three had one in r²SCAN."}, "notes": ["The DFT code relaxed the crystal again in r²SCAN, where its volume is the same. Linear response gave its harmonic phonons and their coupling to the electrons, on a mesh that stands for a supercell 12 Å wide. The electrons' smearing of 0.4 eV, with which the phonons were calculated, can hide a weak charge-density wave. For the sums over the Fermi surface, the phonons and their coupling were interpolated onto a much denser mesh.", "The remaining notes are on the crystal's structure and ground state.", "A real form can lie above another if it is made at high pressure or temperature. DFT can also misrank two forms, as r²SCAN puts rutile above anatase, and hcp Co above bcc."], "caution": "Some of these results are doubtful; see the notes after them.", "structure": {"cell": {"a": 6.231, "c": 3.702}, "sites": [["Ti", "3f", 0.417, 0, 0], ["Os", "3g", 0.7473, 0, 0.5], ["P", "1a", 0, 0, 0], ["P", "2d", "1/3", "2/3", 0.5]], "relaxed_in": "r²SCAN", "starting_structure": "a calculated one from the Materials Project"}, "values": {"resistivity_300K_microohm_cm": null}, "ground_state": {"method": "r²SCAN", "program": "dft", "energy_above_hull_meV_per_atom": 19, "magnetic_order": "none"}, "notes_on_the_results": {"notes": ["No value is given. In r²SCAN it has an imaginary harmonic phonon, of 1.9i meV at q = (0.33, 0.33, 0) in the reciprocal axes of the cell that is given, which is small enough to be an error of the meshes or the functional. Over the two modes of that frequency, Os has 94% of the atoms' mean square displacement. That displacement is 100% along c. Of the mean square motion between Os and its nearest neighbours (P), 25% is along the bonds and the rest across them. There were 4 runs, in which the phonons' mesh, the k-points and the Fermi surface's mesh stood for supercells of the following widths. At 11, 33 and 89 Å, a calculated phonon was imaginary, at 0.8i meV. At 11, 44 and 89 Å, some phonons came out imaginary between the calculated wavevectors. At 12, 50 and 87 Å, some phonons came out imaginary between the calculated wavevectors, and λ was 4.58. At 15, 44 and 89 Å, a calculated phonon was imaginary, at 1.9i meV. The last run that gave numbers is the one at 12, 50 and 87 Å.", "Its electrons' mean free path would be only a few atomic spacings, where the Boltzmann equation fails. The run's numbers follow all the same. They may be far off.", "By the Boltzmann equation, phonons give a perfect crystal 398 μΩ cm at 300 K, as the inverse of its mean conductivity. It is 1183 in the plane of a and b, and 171 along c.", "Carriers, in r²SCAN: a plasma energy of 2.84 eV, 0.98 states per eV per atom at the Fermi level, and a root mean square speed of 0.21 × 10⁶ m/s. The plasma energy is a root mean square over directions. It is 1.95 in the plane of a and b, and 4.07 along c. The density of states is averaged over much less than 0.1 eV, and a mean over that range differs from it.", "Scattering: λ = 4.58, and λ_tr = 3.64 with each collision counted by how much it turns the current. Half of λ_tr comes from phonons under 3.2 meV. Phonons this soft may be real, or too soft. In our test, r²SCAN gave Cd such phonons, and two to three times its measured resistivity. The lifetime, by Drude's formula, is 1.52 fs.", "In μΩ cm, the resistivity is 1207 λ_tr over the square of the plasma energy in eV, times 0.98 for how fully 300 K excites the phonons, and times 0.74 for the rest: the current favours the states that scatter least, and the bands change within kT of the Fermi level. With only the temperature and the phonons' excitation changed, as in Ziman's formula, it rises by 0.344% per K at 300 K, and falls to 89.4 μΩ cm at 77 K, where that formula errs high. Half of the resistivity at 77 K comes from phonons under 2.4 meV.", "The mean free path, weighted by the current, is 0.450 nm. That is so short that a real crystal's resistivity would begin to saturate, below this value. A square wire 8 nm wide along c, the best of three directions at right angles, would have 175 μΩ cm, if its walls scatter every electron diffusely. Wires in other directions may differ: in our two tests on cubic metals, they gave up to 7% more in NiAl, and about twice as much in ReO₃.", "By Drude's formula, the resistivity is scaled from the plasma energy on the Fermi surface's mesh to the converged one. The mean free path isn't scaled, and its change with the mesh isn't given. With an eighth of the points on the mesh for the Fermi surface, the resistivity comes out 1% higher, and changes by up to 3% along single directions, and the wire's differs by 1%. The density of states on the mesh for the Fermi surface is 4% above the converged one, so λ is probably about as much too high. The figure that is given for the states at the Fermi level is the converged one, and not the mesh's. These numbers are from the run at 12, 50 and 87 Å. The usual correction of the interpolated phonons, from a finer mesh of k-points, couldn't be had, so they are interpolated plainly, which can put λ a fifth or more off.", "Its λ is over 1.3, and one so large is often overstated. In our test, three compounds with one got about two to four times the λ that measurements give. The resistivity rises with λ. The Fermi level lies on a narrow peak, where the density of states is 62% above its mean over about 0.2 eV either way. The smeared phonons don't feel that peak, and scattering would wash it out, so λ may be too high. Spin fluctuations are left out, and if they are strong here they would add to the resistivity. Spin–orbit coupling is left out, which may matter with Os.", "The remaining notes are on the crystal's structure and ground state.", "The crystal lies 19 meV per atom above another structure of this formula, one built by analogy with a form of TiFeP, in space group Pnma."]}, "run_times": {"this_property": ["r²SCAN single point, 2 runs (9 atoms): 6 s (96 k-points) and 11 s (832 k-points) on 4 vCPUs (Intel Xeon).", "r²SCAN relaxation (9 atoms, 360 k-points, 2 steps): 15 s on 4 vCPUs (Intel Xeon).", "r²SCAN DFPT electron–phonon coupling with its ground state, Boltzmann resistivity and Eliashberg equations, completed despite an imaginary phonon, 3 runs (9 atoms): from 11 min (768 k-points, 12-point q-mesh, 6,144-point fine k- and q-mesh) to 14 min (972 k-points, 36-point q-mesh, 7,776-point fine k- and q-mesh) on 60 vCPUs (Intel Xeon), summing to 39 min.", "r²SCAN DFPT electron–phonon coupling with its ground state, Boltzmann resistivity and Eliashberg equations (9 atoms, 1,024 k-points, 16-point q-mesh, 5,488-point fine k- and q-mesh): 9.4 min on 60 vCPUs (Intel Xeon).", "Together these used 49 vCPU-hours."]}}